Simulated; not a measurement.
{"series": "Crystals in Pnma with 4 Ge, 4 Ir and 4 X in the primitive cell: Hall coefficients", "what_changes": "the element X, and at times its site or the structure's type", "about": "These values are gathered from the members' own records, and the series may have further members that aren't given here. A pair of members is compared in the methods that have both. The methods disagree on it if two put it in opposite orders, each by more than any stated margin, and it's otherwise too close to tell if one is within that margin. Signs are counted likewise. A percentage is null where the mean size is within the margin. Agreement between methods doesn't show that they're right.", "quantities": [{"quantity": "the mean weak-field Hall coefficient at 295 K, for equal mean free paths, in 1e-10 m³/C", "methods_and_checks": ["Plane-wave PAW DFT, on perfect crystals at zero pressure, some of which may really be disordered, or stable only at another pressure or temperature. The main method is r²SCAN. Every method takes the main one's 0 K lattice. The transport is semiclassical, and the scattering isn't calculated: all states are assumed to have equal paths. The mean is a third of the Hall tensor's trace, and is negative for electrons. Our Hall coefficients missed their lab check, which was fixed beforehand for equal paths. In 15 nonmagnetic compounds at room temperature, two of them silicides and none an aluminide, the main method's differed from the measured ones by a median 59%, with one sign wrong, and 5 of 14 elements' signs were wrong too. For equal times the compounds' differed by 57%, with no sign wrong. With the phonons' own scattering they differed by 39%, with no sign wrong, in the 14 that gave a value. Most of the measurements are of films or were read off figures, and three doubtful ones were left out. Other studies of three of our worst misses, which we looked for only afterwards, differ from those used by up to tenfold and lie nearer to ours, so these figures may overstate our errors up to twofold."], "members": [{"member": "ScIrGe (Pnma)", "note": "In HSE06 its Fermi surface is small, so a slight shift of its bands or slight doping could change these values greatly. The mean Hall coefficient's sign depends on the scattering: r²SCAN's for equal paths is the opposite of that for equal times, and so may be wrong. In r²SCAN its bands' parts of the mean Hall coefficient for equal paths nearly cancel, so unequal scattering could change even its sign.", "r²SCAN": -2.75, "PBEsol": -1.82, "LAK": -3.4, "HSE06": 7.31, "r²SCAN with spin–orbit coupling": -2.98}, {"member": "TiIrGe (Pnma)", "note": "In HSE06 the program warned of a possible lower state, with a gap or unpaired spins, though true metals can get that warning too. None was searched for. In r²SCAN its bands' parts of the mean Hall coefficient for equal paths nearly cancel, so unequal scattering could change even its sign.", "r²SCAN": -0.503, "PBEsol": -0.604, "LAK": -0.512, "HSE06": -0.349, "r²SCAN with spin–orbit coupling": -1.24}, {"member": "YIrGe (Pnma)", "note": "The mean Hall coefficient's sign depends on the scattering: r²SCAN's for equal paths is the opposite of that for equal times, and so may be wrong. In r²SCAN its bands' parts of the mean Hall coefficient for equal paths nearly cancel, so unequal scattering could change even its sign.", "r²SCAN": -0.675, "PBEsol": -0.346, "LAK": -0.925, "HSE06": -1.63, "r²SCAN with spin–orbit coupling": -0.614}, {"member": "LuIrGe (Pnma)", "note": "The mean Hall coefficient's sign depends on the scattering: r²SCAN's for equal paths is the opposite of that for equal times, and so may be wrong. In r²SCAN its bands' parts of the mean Hall coefficient for equal paths nearly cancel, so unequal scattering could change even its sign.", "r²SCAN": -0.936, "PBEsol": -0.631, "LAK": -1.34, "HSE06": -1.67, "r²SCAN with spin–orbit coupling": -1.24}, {"member": "HfIrGe (Pnma)", "note": "In HSE06 the program warned of a possible lower state, with a gap or unpaired spins, though true metals can get that warning too. None was searched for. The mean Hall coefficient's sign depends on the scattering: r²SCAN's for equal paths is the opposite of that for equal times, and so may be wrong. In r²SCAN its bands' parts of the mean Hall coefficient for equal paths nearly cancel, so unequal scattering could change even its sign.", "r²SCAN": -0.003, "PBEsol": -0.086, "LAK": 0.083, "HSE06": -0.021, "r²SCAN with spin–orbit coupling": -0.905}], "agreement": {"margin": 0.05, "all methods": {"on_each_member's_sign": {"agree": 3, "disagree": 2}, "on_each_pair's_order": {"agree": 2, "disagree": 6, "too_close_to_tell": 2}}, "PBEsol against r²SCAN": {"on_each_member's_sign": {"agree": 4, "disagree": 0, "too_close_to_tell": 1}, "on_each_pair's_order": {"agree": 8, "disagree": 1, "too_close_to_tell": 1}, "mean_difference": 0.276, "mean_absolute_difference_as_percent_of_the_mean_size": 35.9, "mean_absolute_difference_in_changes_between_members_as_percent_of_their_mean_size": 41.7}, "LAK against r²SCAN": {"on_each_member's_sign": {"agree": 4, "disagree": 0, "too_close_to_tell": 1}, "on_each_pair's_order": {"agree": 10, "disagree": 0}, "mean_difference": -0.245, "mean_absolute_difference_as_percent_of_the_mean_size": 28.7, "mean_absolute_difference_in_changes_between_members_as_percent_of_their_mean_size": 31.5}, "HSE06 against r²SCAN": {"on_each_member's_sign": {"agree": 3, "disagree": 1, "too_close_to_tell": 1}, "on_each_pair's_order": {"agree": 5, "disagree": 4, "too_close_to_tell": 1}, "mean_difference": 1.7, "mean_absolute_difference_as_percent_of_the_mean_size": 244.9, "mean_absolute_difference_in_changes_between_members_as_percent_of_their_mean_size": 386.7}, "r²SCAN with spin–orbit coupling against r²SCAN": {"on_each_member's_sign": {"agree": 4, "disagree": 0, "too_close_to_tell": 1}, "on_each_pair's_order": {"agree": 7, "disagree": 2, "too_close_to_tell": 1}, "mean_difference": -0.422, "mean_absolute_difference_as_percent_of_the_mean_size": 45.9, "mean_absolute_difference_in_changes_between_members_as_percent_of_their_mean_size": 41.0}}}, {"quantity": "the mean weak-field Hall coefficient at 295 K, for equal relaxation times, in 1e-10 m³/C", "methods_and_checks": ["Plane-wave PAW DFT, on perfect crystals at zero pressure, some of which may really be disordered, or stable only at another pressure or temperature. The main method is r²SCAN. Every method takes the main one's 0 K lattice. The transport is semiclassical, and the scattering isn't calculated: all states are assumed to have equal times. The mean is a third of the Hall tensor's trace, and is negative for electrons. Our Hall coefficients missed their lab check, which was fixed beforehand for equal paths. In 15 nonmagnetic compounds at room temperature, two of them silicides and none an aluminide, the main method's differed from the measured ones by a median 59%, with one sign wrong, and 5 of 14 elements' signs were wrong too. For equal times the compounds' differed by 57%, with no sign wrong. With the phonons' own scattering they differed by 39%, with no sign wrong, in the 14 that gave a value. Most of the measurements are of films or were read off figures, and three doubtful ones were left out. Other studies of three of our worst misses, which we looked for only afterwards, differ from those used by up to tenfold and lie nearer to ours, so these figures may overstate our errors up to twofold."], "members": [{"member": "ScIrGe (Pnma)", "note": "In HSE06 its Fermi surface is small, so a slight shift of its bands or slight doping could change these values greatly. The mean Hall coefficient's sign depends on the scattering: r²SCAN's for equal paths is the opposite of that for equal times, and so may be wrong. In r²SCAN its bands' parts of the mean Hall coefficient for equal paths nearly cancel, so unequal scattering could change even its sign.", "r²SCAN": 6.5, "PBEsol": 4.76, "LAK": 7.72, "HSE06": 63.9, "r²SCAN with spin–orbit coupling": 8.01}, {"member": "TiIrGe (Pnma)", "note": "In HSE06 the program warned of a possible lower state, with a gap or unpaired spins, though true metals can get that warning too. None was searched for. In r²SCAN its bands' parts of the mean Hall coefficient for equal paths nearly cancel, so unequal scattering could change even its sign.", "r²SCAN": -0.132, "PBEsol": -0.044, "LAK": -0.306, "HSE06": -0.342, "r²SCAN with spin–orbit coupling": -0.657}, {"member": "YIrGe (Pnma)", "note": "The mean Hall coefficient's sign depends on the scattering: r²SCAN's for equal paths is the opposite of that for equal times, and so may be wrong. In r²SCAN its bands' parts of the mean Hall coefficient for equal paths nearly cancel, so unequal scattering could change even its sign.", "r²SCAN": 1.31, "PBEsol": 0.733, "LAK": 1.54, "HSE06": 4.49, "r²SCAN with spin–orbit coupling": 1.99}, {"member": "LuIrGe (Pnma)", "note": "The mean Hall coefficient's sign depends on the scattering: r²SCAN's for equal paths is the opposite of that for equal times, and so may be wrong. In r²SCAN its bands' parts of the mean Hall coefficient for equal paths nearly cancel, so unequal scattering could change even its sign.", "r²SCAN": 3.37, "PBEsol": 2.31, "LAK": 4.07, "HSE06": 11.0, "r²SCAN with spin–orbit coupling": 4.23}, {"member": "HfIrGe (Pnma)", "note": "In HSE06 the program warned of a possible lower state, with a gap or unpaired spins, though true metals can get that warning too. None was searched for. The mean Hall coefficient's sign depends on the scattering: r²SCAN's for equal paths is the opposite of that for equal times, and so may be wrong. In r²SCAN its bands' parts of the mean Hall coefficient for equal paths nearly cancel, so unequal scattering could change even its sign.", "r²SCAN": 0.585, "PBEsol": 0.673, "LAK": 0.428, "HSE06": 0.31, "r²SCAN with spin–orbit coupling": 0.388}], "agreement": {"margin": 0.05, "all methods": {"on_each_member's_sign": {"agree": 4, "disagree": 0, "too_close_to_tell": 1}, "on_each_pair's_order": {"agree": 10, "disagree": 0}}, "PBEsol against r²SCAN": {"on_each_member's_sign": {"agree": 4, "disagree": 0, "too_close_to_tell": 1}, "on_each_pair's_order": {"agree": 10, "disagree": 0}, "mean_difference": -0.64, "mean_absolute_difference_as_percent_of_the_mean_size": 29.9, "mean_absolute_difference_in_changes_between_members_as_percent_of_their_mean_size": 29.9}, "LAK against r²SCAN": {"on_each_member's_sign": {"agree": 5, "disagree": 0}, "on_each_pair's_order": {"agree": 10, "disagree": 0}, "mean_difference": 0.364, "mean_absolute_difference_as_percent_of_the_mean_size": 20.9, "mean_absolute_difference_in_changes_between_members_as_percent_of_their_mean_size": 22.7}, "HSE06 against r²SCAN": {"on_each_member's_sign": {"agree": 5, "disagree": 0}, "on_each_pair's_order": {"agree": 10, "disagree": 0}, "mean_difference": 13.5, "mean_absolute_difference_as_percent_of_the_mean_size": 577.4, "mean_absolute_difference_in_changes_between_members_as_percent_of_their_mean_size": 767.6}, "r²SCAN with spin–orbit coupling against r²SCAN": {"on_each_member's_sign": {"agree": 5, "disagree": 0}, "on_each_pair's_order": {"agree": 10, "disagree": 0}, "mean_difference": 0.466, "mean_absolute_difference_as_percent_of_the_mean_size": 31.7, "mean_absolute_difference_in_changes_between_members_as_percent_of_their_mean_size": 31.9}}}, {"quantity": "the transverse magnetoresistance at 295 K, in 10 T and for a path of 10 nm, in %", "methods_and_checks": ["Plane-wave PAW DFT, on perfect crystals at zero pressure, some of which may really be disordered, or stable only at another pressure or temperature. The main method is r²SCAN. Every method takes the main one's 0 K lattice. The transport is semiclassical, and the scattering isn't calculated: all states are assumed to have equal paths. It's a mean over three axes at right angles, and has no lab check."], "members": [{"member": "ScIrGe (Pnma)", "note": "In HSE06 its Fermi surface is small, so a slight shift of its bands or slight doping could change these values greatly.", "r²SCAN": 1.1, "PBEsol": 0.91, "LAK": 1.2, "HSE06": 2.1, "r²SCAN with spin–orbit coupling": 1.4}, {"member": "TiIrGe (Pnma)", "note": "In HSE06 the program warned of a possible lower state, with a gap or unpaired spins, though true metals can get that warning too. None was searched for.", "r²SCAN": 0.96, "PBEsol": 0.98, "LAK": 0.96, "HSE06": 0.87, "r²SCAN with spin–orbit coupling": 1.4}, {"member": "YIrGe (Pnma)", "r²SCAN": 0.57, "PBEsol": 0.57, "LAK": 0.57, "HSE06": 0.88, "r²SCAN with spin–orbit coupling": 0.98}, {"member": "LuIrGe (Pnma)", "r²SCAN": 0.8, "PBEsol": 0.69, "LAK": 0.87, "HSE06": 1.3, "r²SCAN with spin–orbit coupling": 1.1}, {"member": "HfIrGe (Pnma)", "note": "In HSE06 the program warned of a possible lower state, with a gap or unpaired spins, though true metals can get that warning too. None was searched for.", "r²SCAN": 1.0, "PBEsol": 1.0, "LAK": 1.0, "HSE06": 0.91, "r²SCAN with spin–orbit coupling": 1.3}], "agreement": {"margin": 0.01, "all methods": {"on_each_member's_sign": {"agree": 5, "disagree": 0}, "on_each_pair's_order": {"agree": 4, "disagree": 5, "too_close_to_tell": 1}}, "PBEsol against r²SCAN": {"on_each_member's_sign": {"agree": 5, "disagree": 0}, "on_each_pair's_order": {"agree": 8, "disagree": 2}, "mean_difference": -0.056, "mean_absolute_difference_as_percent_of_the_mean_size": 7.2, "mean_absolute_difference_in_changes_between_members_as_percent_of_their_mean_size": 42.1}, "LAK against r²SCAN": {"on_each_member's_sign": {"agree": 5, "disagree": 0}, "on_each_pair's_order": {"agree": 10, "disagree": 0}, "mean_difference": 0.034, "mean_absolute_difference_as_percent_of_the_mean_size": 3.8, "mean_absolute_difference_in_changes_between_members_as_percent_of_their_mean_size": 21.4}, "HSE06 against r²SCAN": {"on_each_member's_sign": {"agree": 5, "disagree": 0}, "on_each_pair's_order": {"agree": 7, "disagree": 2, "too_close_to_tell": 1}, "mean_difference": 0.326, "mean_absolute_difference_as_percent_of_the_mean_size": 44.9, "mean_absolute_difference_in_changes_between_members_as_percent_of_their_mean_size": 219.8}, "r²SCAN with spin–orbit coupling against r²SCAN": {"on_each_member's_sign": {"agree": 5, "disagree": 0}, "on_each_pair's_order": {"agree": 8, "disagree": 1, "too_close_to_tell": 1}, "mean_difference": 0.35, "mean_absolute_difference_as_percent_of_the_mean_size": 39.5, "mean_absolute_difference_in_changes_between_members_as_percent_of_their_mean_size": 31.0}}}]}